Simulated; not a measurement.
{"formula": "AgCuIn2S4", "space_group": "I-4", "property": "surface energy and band edges", "of": {"face": "(1 1 2)", "terminations": ["half a plane of S, with AgCuIn2 at 2.32 Å beneath it as cut", "half a plane of S, with 3 S at 0.19 Å beneath it as cut"]}, "method": {"name": "r²SCAN on a slab", "program": "dft"}, "notes": ["The cut leaves half of one plane on each side, and a face that ends in a whole plane can have very different values.", "The cut breaks 5.4 In–S (2.48 to 2.50 Å), 2.7 Ag–S (2.54 Å) and 0.9 Cu–S (2.32 Å) bonds per nm², for the two new faces together.", "The slab's two sides differ, so its energy and stress are their means, and any pair of numbers is in the order of the terminations.", "The slab is bare and stoichiometric. A learned potential (PET-OMat) chose its cut.", "The remaining notes are on the crystal's structure and ground state.", "r²SCAN puts Cu's and Ag's filled d levels too high, so such a compound's gap is typically 0.6 to 1.1 eV too narrow, and can close."], "caution": "Some of these results are doubtful; see the notes after them.", "values": {"mean_surface_energy_J_per_m2": null, "ionisation_energy_eV": null, "electron_affinity_eV": null}, "structure": {"cell": {"a": 5.671, "c": 11.362}, "sites": [["Ag", "2a", 0, 0, 0], ["Cu", "2c", 0, 0.5, 0.25], ["In", "2b", 0, 0, 0.5], ["In", "2d", 0, 0.5, 0.75], ["S", "8g", 0.2318, 0.2588, 0.3668]], "relaxed_in": "r²SCAN", "starting_structure": "a calculated one from the Materials Project", "slab": {"atoms": 96, "thickness_A": 19.7, "surface_cell": {"a": 8.02, "b": 13.91, "gamma": 90.0}}}, "ground_state": {"method": "r²SCAN", "program": "dft", "energy_above_hull_meV_per_atom": 6, "magnetic_order": "none"}, "notes_on_the_results": {"notes": ["As cut, the slab seems to have an electric field inside, from a polar cut or from charge that passes between its sides, and it wasn't relaxed. Another termination of this face needn't have one. Such a field tilts a slab's levels, and makes its energy depend on its thickness. So its figures are unreliable, and none is given as a value."], "on_the_method": {"known_error": "None applies, since it gives no value."}}, "run_times": {"this_property": ["The learned potential PET-OMat, first guess at the structure, which DFT may not use (8 atoms): 9 s on 4 vCPUs (AMD EPYC).", "The learned potential PET-OMat, screening and relaxations of candidate slabs, 4 runs (at most 128 atoms): from 62 s (1 face) to 7.6 min (14 faces) on 16 vCPUs, summing to 12 min.", "r²SCAN single point, 21 runs: from 16 s (48 atoms, 3 k-points, cell with vacuum) to 8.2 min (96 atoms, 28 k-points, cell with vacuum) on 16 vCPUs (AMD EPYC), summing to 35 min.", "r²SCAN single point, 8 runs: from 22 s (8 atoms, 170 k-points) to 68 s (16 atoms, 132 k-points) on 4 vCPUs (AMD EPYC), summing to 5.0 min.", "r²SCAN relaxation in a fixed cell, 8 runs (cell with vacuum): from 29 s (24 atoms, 16 k-points, 5 steps) to 2.4 min (72 atoms, 8 k-points, 5 steps) on 16 vCPUs (AMD EPYC), summing to 8.0 min.", "r²SCAN single point with band energies, 4 runs (cell with vacuum): from 82 s (32 atoms, 25 k-points, bands at 29 k-points) to 3.7 min (72 atoms, 10 k-points, bands at 22 k-points) on 16 vCPUs (AMD EPYC), summing to 8.1 min.", "r²SCAN single point with band energies, 2 runs (8 atoms, bands at 1 k-point): 10 s (75 k-points) and 12 s (5×5×5 k-mesh) on 4 vCPUs (AMD EPYC).", "HSE06 single point (8 atoms, 75 k-points): 12 s on 16 vCPUs (AMD EPYC).", "HSE06 single point, 4 runs (cell with vacuum): from 9.6 min to 13 min (both of those: 24 atoms, 9 k-points) on 16 vCPUs (AMD EPYC), summing to 44 min.", "Together these used 29 vCPU-hours.", "These runs were for 6 cuts of its faces together."]}}